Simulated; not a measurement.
{"formula": "Cs2TlGaCl6", "space_group": "Fm-3m", "property": "Bader charges", "method": {"name": "r²SCAN+rVV10, with Bader's analysis of the density", "program": "our DFT code", "known_error": "In our tests on over 100 crystals, our DFT code's and VASP's mean charges of an element differed by 0.01 e in the median, and by about 0.3 e at most, in perchlorates, where our DFT code's match a calculation with all the electrons."}, "notes": ["A Bader charge is not an oxidation state: in a salt it's usually smaller, and in an alloy it also counts how the atoms share the space.", "Our own script averages the atoms' charges, and gives any maximum of the density on a bond between two like atoms of a non-metal or metalloid to those atoms.", "The values leave out spin–orbit coupling.", "The remaining notes are on the crystal's structure and ground state.", "Without spin–orbit coupling, the gap in r²SCAN+rVV10 of a halide of Tl or Pb is typically about 10% too narrow."], "values": {"mean_charges_e": {"Cs": 0.89, "Tl": 0.76, "Ga": 1.68, "Cl": -0.7}, "mean_basin_volumes_Å3": {"Cs": 39.8, "Tl": 27.8, "Ga": 9.0, "Cl": 31.6}}, "structure": {"cell": {"a": 10.703}, "sites": [["Cs", "8c", 0.25, 0.25, 0.25], ["Tl", "4a", 0, 0, 0], ["Ga", "4b", 0.5, 0.5, 0.5], ["Cl", "24e", 0.2785, 0, 0]], "relaxed_in": "r²SCAN+rVV10", "starting_structure": "a calculated one from the Open Quantum Materials Database"}, "ground_state": {"method": "r²SCAN+rVV10", "program": "our DFT code", "energy_above_hull_meV_per_atom": 31, "magnetic_order": "none"}, "run_times": {"this_property": ["Our DFT code, r²SCAN+rVV10 single point with Bader charges (10 atoms, 5×5×5 k-mesh): 22 s on 4 vCPUs (Intel Xeon)."]}}